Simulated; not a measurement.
{"formula": "Zr4Sb3", "space_group": "I-43d", "property": "orbital make-up of the electronic states", "method": {"name": "r²SCAN, with Löwdin's projections of the states", "program": "our DFT code", "known_error": "In our tests on 61 crystals, our DFT code and VASP agreed within 0.05 eV on a centre and 1 point on a share nine times in ten, but another choice of orbitals often changes a share by 10 to 60% of itself, and typically moves a centre by 0.1 eV, or by 0.3 for an early metal's d and 0.7 for a metal's p."}, "notes": ["Our DFT code projects the states on free atoms' orbitals, made orthogonal by Löwdin's method, and our own script averages over energy, so counts and shares are approximate.", "A shell's centre is the mean energy of the middle 80% of its filled states, over all its element's atoms, and its marks are the means around their 10% and 90% points. Its count includes its share of the bonds, so a formally empty shell has one too.", "Energies are from the Fermi level, and states are counted down to −17 eV. A shell may have gaps between its marks, so its centre is a mean and needn't be a level. Weight in a distant band can pull a mark far out, and the centre too.", "Densities of states are of both spins, and are converged to about 5%, except beside narrow peaks and in dips. Those at the Fermi level are averaged over about 0.1 eV, so beside a steep edge they take in its tail.", "The rest of the states lies in shells that aren't named, such as most elements' outer s, or in no orbital, as between the atoms. Most metals' empty p shells aren't projected on, so their neighbours' counts and shares take in part of that weight.", "These states are calculated without spin–orbit coupling, which would split Sb 5p."], "structure": {"cell": {"a": 8.64}, "sites": [["Zr", "16c", 0.0777, 0.0777, 0.0777], ["Sb", "12a", 0.375, 0, 0.25]], "relaxed_in": "r²SCAN", "starting_structure": "a calculated one, made by putting other elements into a structure from the Materials Project or the Crystallography Open Database and relaxing it with the learned potential PET-OMat"}, "values": {"filled_shells": {"Zr 4d": {"electrons_per_atom": 3.2, "centre_eV": -2.23, "lower_mark_eV": -6.2, "upper_mark_eV": -0.4}, "Sb 5s": {"electrons_per_atom": 1.5, "centre_eV": -10.33, "lower_mark_eV": -11.0, "upper_mark_eV": -8.9}, "Sb 5p": {"electrons_per_atom": 3.6, "centre_eV": -3.69, "lower_mark_eV": -5.3, "upper_mark_eV": -2.1}}, "states_at_the_fermi_level_per_eV_per_atom": 0.72, "mean_states_per_eV_per_atom_in_ranges_from_the_fermi_level": {"−1.5 to 0 eV": 0.67, "−0.3 to 0 eV": 0.45, "0 to 0.3 eV": 0.93, "0 to 1.5 eV": 0.7}, "shares_at_the_fermi_level_percent": {"Zr 4d": 84, "Sb 5p": 8, "Sb 5s": 1, "the rest": 7}, "states_at_the_fermi_level_per_eV_per_atom_of_its_element": {"Zr 4d": 1.06, "Sb 5s": 0.015, "Sb 5p": 0.14}}, "ground_state": {"method": "r²SCAN", "program": "our DFT code", "energy_above_hull_meV_per_atom": 41, "magnetic_order": "none"}, "notes_on_the_results": {"notes": ["Within 1.5 eV of the Fermi level the density of states, per eV and atom and averaged over about 0.1 eV, is highest (1.08) at −1.15 eV. It stays above half of that from −1.33 to −0.43 eV. Within 1.5 eV of the Fermi level it is lowest (0.025) at the lower end of that range."]}, "run_times": {"this_property": ["Our DFT code, r²SCAN single point with density of states (14 atoms, 6×6×6 k-mesh, 11×11×11 k-mesh for the density of states): 24 s on 16 vCPUs (AMD EPYC)."]}}